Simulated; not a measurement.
{"formula": "Y12Ni5Sn", "space_group": "Immm", "property": "magnetic ground state among collinear orders", "method": {"name": "r²SCAN", "program": "dft", "known_error": "On metals of V to Ni other than oxides and halides in our tests, it told rightly whether a magnet has a net moment or is an antiferromagnet in 82 of 96, made strong magnets' net moments 14% too large on average, and gave moments to 13 of 22 that have no magnetic order. Its competing phases and elements may have used any of our builds. Put on one zero, their energies agreed within 0.13 meV per atom in nine of ten, but about one magnetic run in fifty ended in another state."}, "notes": ["The values leave out spin–orbit coupling."], "structure": {"cell": {"a": 9.389, "b": 9.658, "c": 9.89}, "sites": [["Y", "8l", 0, 0.1921, 0.2072], ["Y", "8m", 0.3059, 0, 0.3232], ["Y", "8n", 0.2979, 0.1815, 0], ["Ni", "2a", 0, 0, 0], ["Ni", "4g", 0, 0.3674, 0], ["Ni", "4j", 0.5, 0, 0.1239], ["Sn", "2c", 0.5, 0.5, 0]], "relaxed_in": "r²SCAN", "starting_structure": "a calculated one from the Alexandria database"}, "values": {"magnetic_order": "none", "kind_of_order_is_decided_in_this_method": true, "net_moment_μB_per_formula_unit": 0.0}, "ground_state": {"method": "r²SCAN", "program": "dft", "energy_above_hull_meV_per_atom": 0}, "notes_on_the_results": {"notes": ["No lower state came from starting with parallel or opposed spins. The relaxation ended with a net 0.17 μB in its cell of 18 atoms, which counts as only a trace, so the final run had no spin."]}}